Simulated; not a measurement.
{"subject": "A step of wet etching: the Ti–N bond of Ti(OH)₃–NHTi(OH)₃, attacked in water by HF, with 3 further water molecules", "context": "The cluster is a free molecule that stands for one site of the oxidised surface of a nitride of Ti, with no lattice to hold it. A metal starts with at most four neighbours here, fewer than it has in many solids, and so may react far more easily than its film. Its levels include its uptake of water, which is taken to be fast, so they aren't like for like with a nonmetal's. It can take up only the case's own few waters, which it shares with any second metal, so it may still have too few. The etchant is met in dilute HF. Clusters and etchants are crossed systematically, so this needn't be a workable etch, and one step's rate isn't a film's etch rate.", "cluster_smiles": "[OH][Ti]([OH])([OH])[NH:2][Ti:1]([OH])([OH])[OH]", "etchant_smiles": "[FH:3]", "numbered_atoms": "1 is the centre, 2 leaves it, and 3 or an atom like it attacks. Protons on N, O, S and halogens are free to move, so the names are of the starting forms.", "total_charge": 0, "method": {"search": "A learned potential (OrbMol-v2), with a correction for the solvent that we fitted to DFT, searched at random for the complexes, intermediates and saddles, with protons passing directly or by way of the other molecules. It kept only paths on which the named etchant breaks the named bond, though a water may bind the centre too, and which leave the cluster's other bonds whole. So an attack by another of the molecules, on another bond or on a capping group may be faster. It also left out structures with a further bridge to a metal, which can be much lower. Most of that search ran on a quicker network that we taught to copy the potential, which then refined the lowest. A second search tried more of the waters on each metal, and other ways of sharing them and their protons, at the minima and saddles of the likelier paths, and a third did so again at those that then seemed to decide the barrier. DFT converged those that seemed clearly lower, and ωB97M-V chose among them. B3LYP-D4 binds each of a metal's ligands about 10 kJ/mol more weakly than ωB97M-V. That, and its liking for H₃O⁺, were then allowed for in choosing those forms, the paths and the side wells. All structures are closed shells, so no path by way of radicals, or of the solid's own electrons and holes, was searched.", "structures_and_vibrations": "B3LYP-D4 in PySCF, in a C-PCM continuum of water with SMD's radii (but at least 2 Å for metals), then converged the lowest candidates, followed each saddle downhill to both its ends by relaxations in short steps, and gave the vibrations, by differences of its forces. Its basis is def2-SVP on H to F, and def2-TZVP on heavier atoms without the main groups' f functions, with diffuse functions on N, chalcogens and halogens. Every structure, vibration and energy here is from DFT or beyond. ", "energies": "Final energies are single points by PySCF, in the def2-TZVPD basis with density fitting, in SMD's continuum of water at 25 °C, with SMD18's radii for Br and I and at least 2 Å for each metal. Elements past Kr have def2's scalar-relativistic core potentials, and there is no other relativity, no spin–orbit coupling and no counterpoise correction. The second continuum is C-PCM, with 1.2 times the van der Waals radii (1.32 Å for H, and at least 2.4 Å for metals) and no surface tensions. The values in a vacuum are on the same structures. There most ions with two or more negative charges don't bind their last electrons, which only the basis holds in. CCSD(T) is a composite estimate of its basis limit in a vacuum, with ωB97M-V's solvation energy added: Hartree–Fock in quadruple zeta, MP2's correlation extrapolated from triple and quadruple zeta (both by PySCF), and Psi4's DLPNO-CCSD(T) less its local MP2 in triple zeta, with its normal cut-offs, but for a tight one on pairs and looser ones on triples. The bases are jun-cc-pV(n+d)Z for H, B to F and Al to Cl, cc-pwCVnZ for the d block, and aug-cc-pwCVnZ less its highest diffuse shell for the heavier p block, with core potentials from Cu on. The d block's outer cores and the heavier p block's d shells are correlated, and other cores are frozen. On 14 small reactions of ours, the local approximation was 0.014 eV (0.6% of their mean size) from canonical CCSD(T) on average, and at most 0.04 eV (3%), and bound every complex a little too weakly. ωB97M-V was repeated in def2-QZVPPD, as a check of the basis. Psi4 repeated ωB97M-V as a second code, with PCMSolver's IEF-PCM on the same spheres, in the median of five tilings. It began from PySCF's orbitals in a small basis, and took from PySCF SMD's surface tensions and any core potentials' integrals.", "charges_and_bond_orders": "Charges, Wiberg's bond orders (both in intrinsic atomic orbitals) and frontier levels are ωB97M-V's in SMD. Atoms are numbered by their lines in that point's own structure, and angles are in degrees.", "free_energies": "A free energy adds to each method's energy the zero-point and thermal terms of a rigid rotor and harmonic oscillator, with Grimme's free-rotor entropy for soft modes, at 1 mol/L. Each state is the lowest arrangement that was found for it, with no symmetry number or entropy of conformers, so values are for one bond. Changes of conformer and of hydrogen bonds, the moves of protons away from an intermediate's centre or within the reactants' and products' complexes, and a metal's uptake of water are all taken to be fast.", "barriers_and_rates": "The barrier is the largest rise in free energy along the path, from the separate reactants, their complex, or any intermediate that is reached before that rise's top. B3LYP-D4, with estimated thermal terms, judges which minima off the path are so reached. But where such a minimum seemed deep enough to raise the barrier, and its way in lay within about 30 kJ/mol of that top, ωB97M-V at 25 °C settles it for all methods. Every method's barrier is along the path that is lowest by ωB97M-V, which needn't be its own lowest. Rates are Eyring's, with no tunnelling or recrossing. The continuum is that of pure water at 25 °C at every temperature, which is a rough stand-in for a hot or concentrated bath, and its own entropy is counted in the energy. Bringing molecules together costs a gas's entropy here, so a barrier from the separate reactants probably grows too fast with temperature, by roughly 15 kJ/mol in 100 K, and these rates give no reliable activation energy."}, "known_errors": "These calculations missed their check against measurements, in every method. On 31 measured rates of molecules in water, ωB97M-V's barriers are 13 kJ/mol (17%) off on average, which is over a hundredfold in rate. It orders 49 of 53 clearly different pairs of molecules' rates rightly, but its differences are about as far off as the measured ones are large. Against 19 etch rates of Si, Ge and their compounds, each taken as one site's barrier, it's 27 kJ/mol (30%) off, and orders only 16 of 21 clear pairs rightly, so it doesn't predict selectivities. Its 22 activation energies are 30 kJ/mol (51%) too low on average. No molecule tested an oxidation, fluoride's attack on Si, or any bond of Si or Ge but Si–O, and nothing tested HfO₂, ZrO₂, a low-k film or any III–V compound but AlN. For metals, ωB97M-V's barriers are 15 kJ/mol (29%) too low on average for eight exchanges on dissolved Al and Ga. Against nine etch rates of metals' oxides they are 44 (54%) too low, and order only 8 of 14 clear pairs rightly. In our own tests, three new searches in place of the one, with an earlier and less thorough way of following them up, moved 102 barriers by 4 kJ/mol (6%) on average, 13 of them by over 10, and by at most 26. Converging and vibrating the structures again in a triple-zeta basis on every atom moved 21 smaller cases' barriers by 1.2 kJ/mol (1.4%) on average, and by at most 4. The forces leave out the grid's response. Adding it, on a finer grid, moved 34 structures' free energies by 0.3 kJ/mol on average (0.4% of a typical barrier), and by at most 3.", "separate_reactants": {"about": "The zero of every level is the cluster alone at 1 mol/L, and the etchant together with its waters at 1 mol/L, each in the continuum. The cluster's form has NH₂(Ti)(Ti) and O(Ti) in place of the named form's NH(Ti)(Ti) and OH(Ti), since none was found that is clearly lower by ωB97M-V. Its metal has taken up no more water there, so the other levels include any that it then binds.", "cluster": {"centre": "Ti6", "centre's_charge": 1.41, "centre's_neighbours": [{"atoms": "Ti6–N5", "group": "NH₂(Ti), which leaves", "length_ang": 2.113, "bond_order": 0.47, "charge": -0.95, "hydrogen_bonds_accepted": 0}, {"atoms": "Ti6–O7", "group": "OH", "length_ang": 1.856, "bond_order": 0.87, "charge": -0.85, "hydrogen_bonds_accepted": 0, "angle_from_the_leaving_atom": 108}, {"atoms": "Ti6–O8", "group": "O", "length_ang": 1.656, "bond_order": 1.83, "charge": -0.77, "hydrogen_bonds_accepted": 0, "angle_from_the_leaving_atom": 107}, {"atoms": "Ti6–O9", "group": "OH", "length_ang": 1.886, "bond_order": 0.77, "charge": -0.84, "hydrogen_bonds_accepted": 1, "angle_from_the_leaving_atom": 105}], "highest_filled_eV": -11.114, "lowest_empty_eV": 0.473}, "etchant_with_its_waters": {"molecules": "HF + 3 H₂O", "highest_filled_eV": -11.694}}, "mechanism": "binding first: the metal takes a new group, beside its waters or in place of one, and the bond breaks afterwards", "lowest_path_found": [{"point": "the reactants' complex", "molecules": "Ti₂H₁₄NO₉⁺ + F⁻", "free_energy_at_25_C_kJ_per_mol": {"ωB97M-V": -35.5, "PBE0-D3(BJ)": -19.7, "r²SCAN-D4": -36.5, "LC-ωPBE-D3(BJ)": -29.7, "ωB97M-V in C-PCM": -44.7}, "energy_without_thermal_terms_by_ωB97M-V_kJ_per_mol": -116.0, "centre": "Ti6", "centre's_charge": 1.39, "centre's_neighbours": [{"atoms": "Ti6–N5", "group": "NH₂(Ti), which leaves", "length_ang": 2.147, "bond_order": 0.47, "charge": -0.93, "hydrogen_bonds_accepted": 0}, {"atoms": "Ti6–O7", "group": "OH", "length_ang": 1.91, "bond_order": 0.74, "charge": -0.82, "hydrogen_bonds_accepted": 1, "angle_from_the_leaving_atom": 90}, {"atoms": "Ti6–O8", "group": "OH₂", "length_ang": 2.136, "bond_order": 0.34, "charge": -0.73, "hydrogen_bonds_accepted": 0, "angle_from_the_leaving_atom": 86}, {"atoms": "Ti6–O9", "group": "O", "length_ang": 1.642, "bond_order": 1.96, "charge": -0.67, "hydrogen_bonds_accepted": 0, "angle_from_the_leaving_atom": 103}, {"atoms": "Ti6–O11", "group": "OH₂", "length_ang": 2.579, "bond_order": 0.12, "charge": -0.79, "hydrogen_bonds_accepted": 0, "angle_from_the_leaving_atom": 89}, {"atoms": "Ti6–O12", "group": "OH₂", "length_ang": 2.172, "bond_order": 0.3, "charge": -0.7, "hydrogen_bonds_accepted": 0, "angle_from_the_leaving_atom": 159}]}, {"point": "saddle 1", "what": "Between the two ends of its descents, Ti6–F10 forms.", "unstable_mode_per_cm": "178i", "that_mode_mostly_changes": ["Ti6–F10"], "free_energy_at_25_C_kJ_per_mol": {"ωB97M-V": -24.6, "PBE0-D3(BJ)": -11.9, "r²SCAN-D4": -25.6, "LC-ωPBE-D3(BJ)": -18.3, "ωB97M-V in C-PCM": -21.4}, "energy_without_thermal_terms_by_ωB97M-V_kJ_per_mol": -95.9, "centre": "Ti6", "centre's_charge": 1.38, "centre's_neighbours": [{"atoms": "Ti6–N5", "group": "NH₂(Ti), which leaves", "length_ang": 2.185, "bond_order": 0.42, "charge": -0.93, "hydrogen_bonds_accepted": 0}, {"atoms": "Ti6–O7", "group": "OH", "length_ang": 1.878, "bond_order": 0.87, "charge": -0.84, "hydrogen_bonds_accepted": 0, "angle_from_the_leaving_atom": 93}, {"atoms": "Ti6–O8", "group": "OH₂", "length_ang": 2.161, "bond_order": 0.32, "charge": -0.74, "hydrogen_bonds_accepted": 0, "angle_from_the_leaving_atom": 85}, {"atoms": "Ti6–O9", "group": "O", "length_ang": 1.65, "bond_order": 1.92, "charge": -0.69, "hydrogen_bonds_accepted": 0, "angle_from_the_leaving_atom": 100}, {"atoms": "Ti6–F10", "group": "F", "length_ang": 2.404, "bond_order": 0.15, "charge": -0.68, "hydrogen_bonds_accepted": 2, "angle_from_the_leaving_atom": 91}, {"atoms": "Ti6–O11", "group": "OH₂", "length_ang": 2.181, "bond_order": 0.3, "charge": -0.7, "hydrogen_bonds_accepted": 0, "angle_from_the_leaving_atom": 159}]}, {"point": "intermediate 1", "what": "an intermediate with the bond whole, and a new group other than water on the metal", "molecules": "Ti₂H₁₂NO₈F + H₂O", "free_energy_at_25_C_kJ_per_mol": {"ωB97M-V": -70.9, "PBE0-D3(BJ)": -49.3, "r²SCAN-D4": -69.1, "LC-ωPBE-D3(BJ)": -64.4, "ωB97M-V in C-PCM": -79.0}, "energy_without_thermal_terms_by_ωB97M-V_kJ_per_mol": -147.8, "centre": "Ti6", "centre's_charge": 1.4, "centre's_neighbours": [{"atoms": "Ti6–N5", "group": "NH₂(Ti), which leaves", "length_ang": 2.143, "bond_order": 0.45, "charge": -0.94, "hydrogen_bonds_accepted": 0}, {"atoms": "Ti6–O7", "group": "OH", "length_ang": 1.932, "bond_order": 0.68, "charge": -0.84, "hydrogen_bonds_accepted": 1, "angle_from_the_leaving_atom": 88}, {"atoms": "Ti6–O8", "group": "OH₂", "length_ang": 2.19, "bond_order": 0.29, "charge": -0.72, "hydrogen_bonds_accepted": 0, "angle_from_the_leaving_atom": 83}, {"atoms": "Ti6–O9", "group": "O", "length_ang": 1.657, "bond_order": 1.86, "charge": -0.74, "hydrogen_bonds_accepted": 0, "angle_from_the_leaving_atom": 105}, {"atoms": "Ti6–F10", "group": "F", "length_ang": 1.885, "bond_order": 0.6, "charge": -0.62, "hydrogen_bonds_accepted": 0, "angle_from_the_leaving_atom": 145}]}, {"point": "held point 1", "what": "No lower saddle was found for this part, in which Ti6–N5 breaks. In its place this is the structure relaxed with N5–Ti6 held apart, from which DFT falls to the bonded side when it's let go.", "force_left_on_that_bond_eV_per_ang": 0.1, "free_energy_at_25_C_kJ_per_mol": {"ωB97M-V": -45.5, "PBE0-D3(BJ)": -32.1, "r²SCAN-D4": -46.6, "LC-ωPBE-D3(BJ)": -38.3, "ωB97M-V in C-PCM": -57.7}, "energy_without_thermal_terms_by_ωB97M-V_kJ_per_mol": -112.3, "centre": "Ti6", "centre's_charge": 1.44, "centre's_neighbours": [{"atoms": "Ti6–N5", "group": "NH₂(Ti), which leaves", "length_ang": 3.687, "bond_order": 0, "charge": -0.91, "hydrogen_bonds_accepted": 0}, {"atoms": "Ti6–O7", "group": "OH", "length_ang": 1.902, "bond_order": 0.74, "charge": -0.83, "hydrogen_bonds_accepted": 1, "angle_from_the_leaving_atom": 74}, {"atoms": "Ti6–O8", "group": "O", "length_ang": 1.65, "bond_order": 1.88, "charge": -0.72, "hydrogen_bonds_accepted": 0, "angle_from_the_leaving_atom": 176}, {"atoms": "Ti6–O9", "group": "OH₂", "length_ang": 2.115, "bond_order": 0.34, "charge": -0.73, "hydrogen_bonds_accepted": 0, "angle_from_the_leaving_atom": 84}, {"atoms": "Ti6–F10", "group": "F", "length_ang": 1.872, "bond_order": 0.63, "charge": -0.6, "hydrogen_bonds_accepted": 0, "angle_from_the_leaving_atom": 72}, {"atoms": "Ti6–O11", "group": "OH₂", "length_ang": 2.13, "bond_order": 0.33, "charge": -0.73, "hydrogen_bonds_accepted": 0, "angle_from_the_leaving_atom": 69}]}, {"point": "the products' complex", "molecules": "TiH₇O₅F + TiH₇NO₄", "free_energy_at_25_C_kJ_per_mol": {"ωB97M-V": -122.5, "PBE0-D3(BJ)": -103.9, "r²SCAN-D4": -121.5, "LC-ωPBE-D3(BJ)": -119.4, "ωB97M-V in C-PCM": -135.2}, "energy_without_thermal_terms_by_ωB97M-V_kJ_per_mol": -191.5, "centre": "Ti6", "centre's_charge": 1.43, "centre's_neighbours": [{"atoms": "Ti6–N5", "group": "NH₃(Ti), which leaves", "length_ang": 5.507, "bond_order": 0, "charge": -0.78, "hydrogen_bonds_accepted": 0}, {"atoms": "Ti6–O7", "group": "OH", "length_ang": 1.885, "bond_order": 0.82, "charge": -0.87, "hydrogen_bonds_accepted": 0}, {"atoms": "Ti6–O8", "group": "OH₂", "length_ang": 2.161, "bond_order": 0.31, "charge": -0.73, "hydrogen_bonds_accepted": 0}, {"atoms": "Ti6–O9", "group": "O", "length_ang": 1.674, "bond_order": 1.73, "charge": -0.71, "hydrogen_bonds_accepted": 1}, {"atoms": "Ti6–F10", "group": "F", "length_ang": 1.871, "bond_order": 0.64, "charge": -0.59, "hydrogen_bonds_accepted": 0}, {"atoms": "Ti6–O12", "group": "OH₂", "length_ang": 2.465, "bond_order": 0.14, "charge": -0.76, "hydrogen_bonds_accepted": 0}, {"atoms": "Ti6–O13", "group": "OH₂", "length_ang": 2.173, "bond_order": 0.3, "charge": -0.74, "hydrogen_bonds_accepted": 0}], "imaginary_modes_counted_as_real_per_cm": ["13i"]}], "barrier": {"at_25_C_kJ_per_mol": {"ωB97M-V": 25.4, "PBE0-D3(BJ)": 17.2, "r²SCAN-D4": 22.6, "LC-ωPBE-D3(BJ)": 26.0, "ωB97M-V in C-PCM": 23.3}, "range_over_the_methods_kJ_per_mol": 8.8, "that_range_as_percent_of_ωB97M-V's_barrier": 35, "by_ωB97M-V_it_runs": "from intermediate 1 to held point 1", "its_parts_by_ωB97M-V_kJ_per_mol": {"energy_in_a_vacuum": -20.7, "the_continuum": 56.2, "zero_point_energy": -8.6, "thermal_enthalpy": -0.1, "minus_T_times_entropy": -1.4}, "the_same_rise_by_the_structures'_B3LYP-D4_kJ_per_mol": 4.0, "the_same_rise_in_repeats_kJ_per_mol": {"ωB97M-V/def2-QZVPPD": 23.9, "ωB97M-V by Psi4": 25.8}}, "rates": [{"celsius": 25, "barrier_by_ωB97M-V_kJ_per_mol": 25.4, "log10_of_the_rate_per_second_with_1_mol_per_L_of_etchant": {"ωB97M-V": 8.3, "PBE0-D3(BJ)": 9.8, "r²SCAN-D4": 8.8, "LC-ωPBE-D3(BJ)": 8.2, "ωB97M-V in C-PCM": 8.7}}, {"celsius": 80, "barrier_by_ωB97M-V_kJ_per_mol": 25.5, "log10_of_the_rate_per_second_with_1_mol_per_L_of_etchant": {"ωB97M-V": 9.1, "PBE0-D3(BJ)": 10.3, "r²SCAN-D4": 9.5, "LC-ωPBE-D3(BJ)": 9.0, "ωB97M-V in C-PCM": 9.5}}], "net_reaction": {"about": "That bond's reaction with the neutral reagent, between separate molecules in the continuum with no explicit water, each at 1 mol/L but for water, which is pure. The form of [OH][Ti]([OH])([OH])[NH][Ti]([OH])([OH])[OH] that is used has NH₂(Ti)(Ti) and O(Ti) in place of the named form's NH(Ti)(Ti) and OH(Ti), since none was found that is clearly lower by ωB97M-V. The form of [NH2][Ti]([OH])([OH])[OH] that is used has NH₃(Ti) and O(Ti) in place of the named form's NH₂(Ti) and OH(Ti), since none was found that is clearly lower by ωB97M-V. Against eight measured equilibria, ωB97M-V's net reactions are 28 kJ/mol (109%) too favourable for the four in which HF replaces a borate's OH, and 6 (47%) off on average for the rest. Against the NBS tables (Wagman et al., J. Phys. Chem. Ref. Data 11, Suppl. 2, 1982), ωB97M-V in SMD hydrates a lone HF 14 kJ/mol (43%) too weakly, and a water 4 kJ/mol (16%) too strongly, which by itself makes the side with HF too high.", "smiles": "F + [OH][Ti]([OH])([OH])[NH][Ti]([OH])([OH])[OH] >> [NH2][Ti]([OH])([OH])[OH] + [OH][Ti]([OH])([OH])[F]", "free_energy_at_25_C_kJ_per_mol": {"ωB97M-V": -124.3, "PBE0-D3(BJ)": -119.4, "r²SCAN-D4": -127.7, "LC-ωPBE-D3(BJ)": -125.2, "CCSD(T)": -113.6, "ωB97M-V in C-PCM": -127.6}, "energy_without_thermal_terms_by_ωB97M-V_kJ_per_mol": -107.8}, "starts_in_the_search": 11388, "doubts": ["Some of these results are doubtful; see the notes after them."], "series": ["M(OH)₃–NHM(OH)₃, in which what changes is the element M", "Ti(OH)₂–NHTi(OH)₃, with OH or OOH on the centre, in which what changes is the number of OOH groups on the centre", "Ti(OH)₃–NHTi(OH)₃ with each etchant"], "structures_ang": {"the separate cluster": ["O -1.784 1.946 2.010", "Ti -0.697 1.406 0.672", "O -1.638 1.159 -0.832", "O 0.791 2.394 0.496", "N 0.000 -0.473 1.007", "Ti 0.756 -1.476 -0.692", "O 0.204 -3.247 -0.620", "O 2.405 -1.331 -0.642", "O 0.018 -0.562 -2.168", "H -1.512 2.512 2.752", "H -1.165 0.615 -1.519", "H 1.281 2.616 -0.314", "H 0.718 -0.446 1.741", "H 0.811 -3.989 -0.480", "H -0.771 -1.042 1.382", "H 0.583 -0.082 -2.792"], "the reactants' complex": ["O 0.371 1.375 -2.233", "Ti -0.074 1.995 -0.511", "O -1.831 1.717 -0.610", "O 0.110 3.791 -0.252", "N 0.047 0.833 1.212", "Ti 0.509 -1.261 1.130", "O 2.210 -0.844 0.367", "O -1.605 -1.559 1.186", "O 0.816 -1.620 2.703", "F -2.733 -0.636 -0.834", "O -0.184 -1.277 -1.354", "O 0.577 -3.296 0.374", "O 2.085 1.704 -0.240", "H -0.339 1.420 -2.893", "H -2.278 0.811 -0.716", "H -0.637 4.410 -0.287", "H 2.269 0.731 -0.054", "H 2.995 -1.024 0.906", "H -2.052 -1.322 2.013", "H 0.259 -3.315 -0.546", "H 0.196 -0.491 -1.799", "H -1.154 -1.092 -1.344", "H 0.766 1.239 1.820", "H -2.158 -1.183 0.414", "H 0.070 -3.970 0.856", "H -0.835 0.931 1.721", "H 2.600 1.933 -1.029"], "saddle 1": ["O 1.724 1.957 -0.655", "Ti 0.441 2.076 0.585", "O -1.221 2.013 -0.116", "O 0.752 3.463 1.712", "N 0.615 0.298 1.528", "Ti 0.933 -1.569 0.437", "O 2.801 -1.384 0.465", "O -1.141 -1.371 -0.138", "O 0.681 -2.658 1.651", "F 1.216 -0.348 -1.614", "O 0.957 -2.974 -1.230", "O -2.787 0.141 1.376", "O -1.176 0.339 -2.249", "H 1.641 1.087 -1.162", "H -1.343 1.531 -0.977", "H 0.068 3.968 2.183", "H -0.204 0.122 -2.222", "H 3.162 -0.790 -0.213", "H -1.752 -0.948 0.522", "H -2.353 0.937 1.000", "H 0.976 -2.433 -2.041", "H 0.200 -3.576 -1.317", "H 1.406 0.348 2.181", "H -1.306 -0.874 -0.975", "H -2.611 0.186 2.328", "H -0.219 0.162 2.111", "H -1.463 0.299 -3.173"], "intermediate 1": ["O 0.424 0.102 -1.499", "Ti -0.267 1.300 -0.227", "O -2.033 0.966 -0.537", "O 1.831 1.489 0.386", "N -0.197 -0.197 1.271", "Ti 0.768 -1.949 0.500", "O 2.448 -1.005 0.649", "O -1.252 -2.402 -0.215", "O 0.786 -3.009 1.772", "F 1.220 -2.896 -1.067", "O -0.593 2.536 1.589", "O -0.087 2.967 -0.995", "O -1.421 -1.450 -2.697", "H 3.017 -1.224 1.401", "H -2.490 0.119 -0.417", "H 2.203 0.561 0.551", "H -0.689 -0.838 -2.425", "H 1.317 0.222 -1.856", "H -2.022 -2.128 0.306", "H 0.379 3.745 -0.656", "H -1.087 2.153 2.332", "H -0.983 3.410 1.427", "H 0.330 0.099 2.096", "H -1.423 -2.112 -1.156", "H 1.981 2.004 1.194", "H -1.141 -0.401 1.608", "H -1.021 -2.061 -3.334"], "held point 1": ["O -2.217 1.331 1.307", "Ti -0.800 -0.393 -1.693", "O 1.195 -1.323 -1.841", "O -1.049 -0.960 -3.419", "N 0.296 1.132 -1.413", "Ti 1.743 0.087 1.813", "O 2.334 -1.181 0.526", "O 2.412 -0.264 3.280", "O -0.018 -1.071 1.984", "F 2.754 1.523 1.165", "O 0.278 1.607 2.092", "O -2.370 0.557 -1.330", "O -1.115 -1.629 -0.284", "H -2.739 2.139 1.428", "H 1.667 -1.324 -0.951", "H -0.383 -0.894 -4.121", "H -0.040 2.021 -1.047", "H 2.763 -2.000 0.815", "H -2.316 1.094 0.351", "H -0.486 -1.290 1.110", "H 0.569 2.500 1.848", "H -0.702 -0.786 2.609", "H -0.674 1.509 1.773", "H 1.184 -2.243 -2.148", "H -2.655 1.292 -1.896", "H 1.311 1.135 -1.507", "H -0.941 -2.568 -0.452"], "the products' complex": ["O -0.885 0.670 -1.869", "Ti -2.245 0.688 -0.521", "O -3.796 0.963 -1.034", "O -1.950 0.457 1.352", "N -1.717 2.801 -0.210", "Ti 1.490 -1.615 0.525", "O 2.788 -2.384 -0.605", "O 0.547 -0.141 1.794", "O 0.044 -2.323 0.069", "F 1.961 -2.531 2.087", "O -2.278 -1.447 -0.636", "O 3.343 -0.176 1.282", "O 1.443 0.062 -0.856", "H -0.900 1.241 -2.651", "H -0.427 0.089 1.666", "H -2.634 0.185 1.981", "H -1.768 3.352 -1.071", "H -2.329 3.256 0.472", "H -0.761 2.892 0.143", "H 0.558 0.309 -1.278", "H 2.065 -0.063 -1.589", "H -2.499 -1.810 -1.509", "H 4.076 -0.690 1.656", "H 3.740 0.339 0.563", "H 1.025 0.689 1.940", "H 2.489 -2.963 -1.322", "H -1.382 -1.849 -0.377"]}, "notes_on_the_results": {"doubts": ["The highest point of the climb is held point 1, and no saddle, so the barrier is only a rough one."]}, "run_times": ["search by a learned potential (OrbMol-v2) plus a model of solvation (27 atoms): 553 s on 32 vCPUs (AMD EPYC).", "convergence of saddles, with the descents to their ends, by B3LYP-D4 in C-PCM water, in PySCF, 4 runs (27 atoms): 329 to 1,089 s each on 16 vCPUs (AMD EPYC, Intel Xeon).", "relaxation of the lowest candidates by B3LYP-D4 in C-PCM water, in PySCF, 6 runs (27 atoms): 209 to 895 s each on 16 vCPUs (AMD EPYC, Intel Xeon).", "search by a learned potential (OrbMol-v2) plus a model of solvation, 10 runs (10 to 27 atoms): 38 to 1,924 s each on 16 vCPUs (AMD EPYC, Intel Xeon).", "vibrations by B3LYP-D4 in C-PCM water, in PySCF, 7 runs (27 atoms): 743 to 1,290 s each on 32 vCPUs (AMD EPYC, Intel Xeon).", "def2-TZVPD single points in PySCF, in four functionals in SMD water, and in ωB97M-V also in C-PCM and a vacuum, 10 runs (27 atoms): 858 to 1,408 s each on 8 vCPUs (AMD EPYC, Intel Xeon).", "relaxation of the lowest candidates by B3LYP-D4 in C-PCM water, in PySCF, 2 runs (16 atoms): 279 to 288 s each on 8 vCPUs (AMD EPYC).", "vibrations by B3LYP-D4 in C-PCM water, in PySCF, 2 runs (16 atoms): 328 to 346 s each on 16 vCPUs (AMD EPYC).", "def2-TZVPD single points in PySCF, in four functionals in SMD water, and in ωB97M-V also in C-PCM and a vacuum, 7 runs (2 to 16 atoms): 11 to 604 s each on 4 vCPUs (AMD EPYC, Intel Xeon).", "relaxation of the lowest candidates by B3LYP-D4 in C-PCM water, in PySCF, 8 runs (2 to 11 atoms): 12 to 117 s each on 4 vCPUs (AMD EPYC, Intel Xeon).", "vibrations by B3LYP-D4 in C-PCM water, in PySCF, 5 runs (2 to 11 atoms): 7 to 167 s each on 4 vCPUs (AMD EPYC, Intel Xeon).", "search by a learned potential (OrbMol-v2) plus a model of solvation, 3 runs (2 to 10 atoms): 11 to 238 s each on 4 vCPUs (AMD EPYC).", "ωB97M-V/def2-QZVPPD single point in SMD water, in PySCF, 5 runs (27 atoms): 478 to 783 s each on 16 vCPUs (AMD EPYC, Intel Xeon).", "ωB97M-V/def2-QZVPPD single point in SMD water, in PySCF (16 atoms): 383 s on 8 vCPUs (Intel Xeon).", "ωB97M-V/def2-QZVPPD single point in SMD water, in PySCF (11 atoms): 45 s on 4 vCPUs (Intel Xeon)."]}